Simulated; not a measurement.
{"formula": "Na2YHgF8", "space_group": "P-1", "property": "band gap", "method": {"name": "HSE06, without phonons or spin–orbit coupling, but for the values that name the coupling", "program": "dft", "known_error": "We have no test on such magnets, and in our tests on 44 magnetic insulators of 3d metals HSE06 missed the measured gap by 0.7 eV on average."}, "notes": ["Whether the gap is direct is judged in the zone of the magnetic cell, which is twice as large as the crystal's primitive cell and folds its bands.", "That is with the moments along c, and is only an estimate, since a magnet's band edges may be other states in the two methods.", "The remaining notes are on the crystal's structure and ground state.", "r²SCAN can choose the wrong magnetic order, or give one to a crystal that really has none."], "caution": "The crystal's structure or ground state is in some doubt; see the notes after the results.", "structure": {"cell": {"a": 3.815, "b": 5.432, "c": 7.742, "alpha": 86.8, "beta": 90.1, "gamma": 87.43}, "sites": [["Na", "2i", 0.4987, 0.503, 0.2469], ["Y", "1a", 0, 0, 0], ["Hg", "1b", 0, 0, 0.5], ["F", "2i", 0.0205, 0.2621, 0.7741], ["F", "2i", 0.0334, 0.2091, 0.2623], ["F", "2i", 0.4381, 0.7593, 0.4887], ["F", "2i", 0.4983, 0.7703, 0.9759]], "relaxed_in": "r²SCAN", "starting_structure": "a calculated one from the Alexandria database"}, "values": {"band_gap_eV": 2.15, "gap_type": "indirect", "least_direct_gap_eV": 2.23, "band_gap_with_spin_orbit_eV": 2.1, "sizes_of_the_largest_moments_within_atomic_spheres_μB": {"Hg": 0.35, "F": 0.17}}, "ground_state": {"method": "r²SCAN", "program": "dft", "energy_above_hull_meV_per_atom": 47, "band_gap_eV": 0.89, "band_gap_with_spin_orbit_eV": 0.84, "magnetic_order": "antiferromagnetic", "kind_of_order_is_decided_in_this_method": false}, "notes_on_the_results": {"notes": ["The gap with spin–orbit coupling is HSE06's, less the 0.05 eV that the coupling takes from the gap in r²SCAN on this structure.", "The remaining notes are on the crystal's structure and ground state.", "The magnetic order is undecided, since the lowest states are too close to rank with confidence.", "The gap depends on the order: in r²SCAN and on the same k-points, another state, with a net moment of 1.0 μB per formula unit, has a gap that is 0.10 eV narrower."]}, "run_times": {"this_property": ["HSE06 single point with band energies (24 atoms, 24 k-points, bands at 6 k-points, spin-polarised): 84 s on 16 vCPUs (Intel Xeon)."]}}